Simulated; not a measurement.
{"step": "NH* + O* → OH* + N*", "face": "NbSi₂(10-12)", "about": "Part of a network of reactions for the thermal atomic layer deposition of NbSi2 on itself. The slab was cut from the crystal at rev-vdW-DF2's lattice (a = 4.810, c = 6.607 Å), and is 7.6 Å thick, with its lowest 52% of atoms held and Si outermost. In rev-vdW-DF2 it had the lowest surface energy, by only 1 to 3%, of 24 endings of 6 low-index faces that aren't polar, each in its smallest cell, at chemical potentials midway between those of the film's equilibria with its two neighbouring solids. In rev-vdW-DF2's tests of this slab with Cl, CO and an adatom, a finer k-mesh than the energies' moved an energy of adsorption by up to 0.006 eV (0.5%), a wider cell (where the site was the same) by 0.01 eV (1.0%), and more held layers by 0.03 eV (2.5%), where the percentages are of those energies' mean size.", "method": "Plane-wave PAW DFT in our DFT code. rev-vdW-DF2 made the structures and vibrations, from starts that learned potentials proposed, and r²SCAN+rVV10, optB88-vdW and RPBE are single points on those structures. optB88-vdW is close kin to rev-vdW-DF2, so their agreement shows little, and RPBE has no dispersion, so it binds large fragments too weakly. A star marks what is adsorbed. Each fragment is alone in its cell on a clean face, where a film that grows is crowded and rough. Energies are electronic, with no zero-point energy unless they say so. The slab is Nb27Si60, with its lowest 45 atoms held, in a cell of 1.53 nm² by 22.5 Å, with a dipole correction. Its k-mesh is 2×2 shifted for structures and 3×3 shifted for energies, which are extrapolated from a Gaussian smearing of 0.2 eV. Each energy had a search for lower electronic states. rev-vdW-DF2's also tested for a magnet, and the other methods have spin only where it found one. Wavenumbers are with the slab held still, so by the reduced mass the stretch of a bond to one of its atoms is too low, by up to about half where that atom is much the lighter. Reactants and products are each at their lowest found, and apart, from runs that aren't among those timed here. Atoms count as bonded within 1.22 times the sum of their covalent radii plus 0.1 Å, and hollows of different stacking aren't told apart.", "search": "The learned potential PET-MAD began 18 scans and 40 guesses with the bonds half made, and refined the lowest, which it also tried at 24 other places. Another learned potential climbed from 32 copies of the lowest tops. DFT tried 3 of the lowest paths, and a lower one may exist. Moves between sites and conformers are taken to be faster than the step. One calculator jumped between all these structures, which is the likely cause of any warning on its trajectory's energy.", "known_errors": ["Against 15 barriers of small molecules on Ru, Rh, Ir and NiAl, derived from measurements (three are those of functionals that match molecular beams, one of them RPBE), the mean absolute error was 0.41 eV (46% of the mean size) in rev-vdW-DF2, 0.50 (55%) in r²SCAN+rVV10, 0.35 (39%) in optB88-vdW and 0.16 (18%) in RPBE. On average rev-vdW-DF2 put the 7 from the gas 0.56 eV (77%) too low, the 5 splittings on the surface 0.29 eV (31%) too low and the 3 recombinations 0.28 eV (22%) too high. In rev-vdW-DF2, 29 differences between them of over 0.2 eV (0.87 on average) were 58% off, and 86% had the right sign. So rev-vdW-DF2 missed our pass mark (0.2 eV and 25%, with differences under 50% off and 85% right in sign). RPBE met it. Trends between faces are barely tested. No measured case had a halogen, a precursor or a large ligand, or was on Mo or a silicide.", "A random 162 steps were searched again on PET-MAD alone, about three times as hard and from another seed. In rev-vdW-DF2 its top was over 0.1 eV lower (about 14% of a typical barrier) in 24, and that much higher in 11. Only 10 of the lower ones were converged saddles that lead to the products, and those were at most 0.5 eV lower.", "As a test of the program alone, VASP made r²SCAN+rVV10 single points on the same structures for 1099 steps of smaller fragments without spin. Its barriers differed from our DFT code's by a mean 0.004 eV (0.6% of their mean size), and by at most 0.03."], "outcome": "The top is a saddle that was converged on DFT's forces, with a negative curvature along its mode. DFT relaxations from its two sides gave the structures before and after it. Those could stop at 0.05 eV/Å, so either may be a shelf and no true minimum.", "top_above_the_reactants_eV": {"rev-vdW-DF2": 1.09, "r²SCAN+rVV10": 1.13, "optB88-vdW": 1.2, "RPBE": 1.02, "range": "0.18 eV, 16% of their mean size (0.11 eV without RPBE)"}, "reaction_energy_eV": {"rev-vdW-DF2": 0.83, "r²SCAN+rVV10": 0.83, "optB88-vdW": 0.92, "RPBE": 0.73, "range": "0.19 eV, 23% of their mean size (0.09 eV without RPBE)", "signs": "agree"}, "rates": {"about": "By transition-state theory, at kT/h over the highest in free energy of the top and the two sides, with no tunnelling, diffusion or count of equivalent paths. Where two fragments meet, a constant is per site, and is to be multiplied by both coverages. The adsorbate's atoms vibrate harmonically on a rigid slab, with imaginary modes and those under 50 cm⁻¹ raised to that, which understates the entropy of what is loosely bound.", "°C": [200, 300, 400], "forward": {"rev-vdW-DF2_zero_point_change_to_the_top_eV": -0.13, "rev-vdW-DF2_prefactor_over_the_top_at_300_°C_per_s": "6.7e+12", "log10_rate_constant_per_s": {"rev-vdW-DF2": [2.5, 4.3, 5.6], "r²SCAN+rVV10": [2.1, 4.0, 5.3], "optB88-vdW": [1.4, 3.4, 4.8], "RPBE": [3.3, 5.0, 6.2], "range": [1.9, 1.6, 1.4], "range_without_RPBE": [1.1, 0.9, 0.8]}}, "backward": {"rev-vdW-DF2_zero_point_change_to_the_top_eV": -0.12, "rev-vdW-DF2_prefactor_over_the_top_at_300_°C_per_s": "3.6e+12", "log10_rate_constant_per_s": {"rev-vdW-DF2": [11.0, 11.3, 11.5], "r²SCAN+rVV10": [10.6, 10.9, 11.2], "optB88-vdW": [10.9, 11.2, 11.4], "RPBE": [10.7, 11.0, 11.2], "range": [0.4, 0.4, 0.3], "range_without_RPBE": [0.4, 0.4, 0.3]}}}, "in_rev-vdW-DF2": {"apart": {"NH*": "N to 2 Nb and 1 Si", "O*": "O to 2 Nb and 1 Si", "N*": "N to 2 Nb and 1 Si", "OH*": "O to 1 Nb and 1 Si"}, "along_the_path": {"before": {"eV_against_the_top_on_the_structures_mesh": -0.86, "parting_N1–H2_Å": 1.03, "forming_H2–O3_Å": 2.82, "bonded": "N to 1 Nb and 2 Si; O to 1 Nb and 1 Si"}, "top": {"eV_against_the_top_on_the_structures_mesh": 0.0, "parting_N1–H2_Å": 1.34, "forming_H2–O3_Å": 1.27, "bonded": "N to 1 Nb and 2 Si; O to 1 Nb and 1 Si"}, "after": {"eV_against_the_top_on_the_structures_mesh": -0.37, "parting_N1–H2_Å": 2.22, "forming_H2–O3_Å": 0.99, "bonded": "N to 1 Nb and 2 Si; O to 1 Nb and 1 Si"}}, "at_the_top": {"bonds_to_the_slab_Å": {"N1–Si(s)": [1.77, 1.84], "N1–Nb(s)": [2.26], "O3–Si(s)": [1.71], "O3–Nb(s)": [2.25]}, "own_bonds_Å": {"N1–H2": 1.34}, "bader_charge_e": -2.8, "bader_charges_e": {"N1": -1.96, "H2": 0.54, "O3": -1.39}, "work_function_eV": {"clean": 4.98, "with_it": 4.95}, "d_band_centre_of_the_bonded_atoms_when_clean_eV": 0.6, "largest_move_of_a_slab_atom_Å": 0.57, "wavenumbers_cm-1": "1433i 302 327 385 575 601 659 1183 1373", "structure_Å": "N1 0.00 0.00 0.18; H2 1.16 -0.56 0.55; O3 2.36 -0.97 0.54; Nb(s) -0.35 -1.34 -1.61; Si(s) 0.58 1.42 -0.71; Si(s) -1.84 0.02 0.17; Nb(s) 2.64 -2.49 -1.09; Si(s) 3.41 0.05 -0.36"}}, "notes_on_the_results": {"doubts": ["NH* moves an atom of the slab by 0.77 Å, so it doesn't simply lie on the face as that was cut.", "O* moves an atom of the slab by 0.78 Å, so it doesn't simply lie on the face as that was cut.", "N* moves an atom of the slab by 0.78 Å, so it doesn't simply lie on the face as that was cut."]}, "run_times": ["a search for a fragment's poses with the learned potential PET-MAD (89 atoms): 93 s on 16 vCPUs (AMD EPYC).", "a search for a step's saddles with the learned potential PET-MAD (90 atoms): 332 s on 16 vCPUs (AMD EPYC).", "rev-vdW-DF2 search for a saddle and its ends in our DFT code, with the learned potential PET-MAD choosing the steps (90 atoms): 659 s on 16 vCPUs (AMD EPYC).", "rev-vdW-DF2 relaxation of a slab in our DFT code (87 atoms): 33 s on 16 vCPUs (AMD EPYC).", "rev-vdW-DF2 single point on a slab in our DFT code, with a search for lower electronic states, 3 runs (87 to 90 atoms): 16 to 239 s each on 16 vCPUs (AMD EPYC).", "r²SCAN+rVV10 single point on a slab in our DFT code, with a search for lower electronic states, 2 runs (87 to 90 atoms): 126 to 325 s each on 16 vCPUs (AMD EPYC, Intel Xeon).", "optB88-vdW single point on a slab in our DFT code, with a search for lower electronic states, 2 runs (87 to 90 atoms): 36 to 43 s each on 16 vCPUs (AMD EPYC).", "RPBE single point on a slab in our DFT code, with a search for lower electronic states, 2 runs (87 to 90 atoms): 31 to 35 s each on 16 vCPUs (AMD EPYC).", "searches for saddles and their ends with a learned potential, and not DFT (90 atoms): 22 s on one shared H100.", "rev-vdW-DF2 force constants of an adsorbate by finite differences in our DFT code (90 atoms): 471 s on 16 vCPUs (Intel Xeon)."]}